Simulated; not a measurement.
{"formula": "BaGaF5", "space_group": "P2_12_12_1", "property": "point defect", "of": {"defect": "La on Ba's site"}, "method": {"name": "r²SCAN supercell at one k-point, searched from several starting structures in PBEsol, corrected for its size, and set against HSE06's band edges", "program": "VASP 6.6.1, with our DFT code for the band edges and the permittivity, and pydefect 0.10.1 for the correction"}, "notes": ["Charges from +1 to −1 were calculated, in a supercell of 112 atoms whose images lie 11.4 Å apart. There, at one mean-value k-point, away from Γ, VASP relaxed eleven defect structures with PBEsol, and then, with r²SCAN, the best at each charge that the defect held. A relaxation stops, often at its first step in the second functional, once it is predicted to gain under 4 meV more in the first or 8 meV in the second, and that gain is counted. One that runs out of steps may have up to 50 meV left. The size correction (after Kumagai and Oba) uses a static permittivity of 8.8 to 9.1 by axis.", "This La has its usual valence at a charge of +1, so at −1 the last electrons may be trapped on the host's atoms beside it. Only the nearest neighbours are listed, so longer bonds may be left out.", "The remaining notes are on the crystal's structure and ground state.", "The gap of a halide in r²SCAN is typically 25 to 35% too narrow, by our tests."], "caution": "Some of these results are doubtful; see the notes after them.", "structure": {"cell": {"a": 4.93, "b": 5.679, "c": 13.933}, "sites": [["Ba", "4a", 0.2243, 0.1561, 0.1586], ["Ga", "4a", 0.1802, 0.1428, 0.4152], ["F", "4a", 0.0158, 0.8619, 0.002], ["F", "4a", 0.0356, 0.8945, 0.4846], ["F", "4a", 0.1189, 0.648, 0.1701], ["F", "4a", 0.1612, 0.0731, 0.8295], ["F", "4a", 0.1905, 0.6018, 0.8447]], "relaxed_in": "r²SCAN", "starting_structure": "a measured one from the Crystallography Open Database"}, "values": {"stable_charges": null, "transition_levels": null}, "ground_state": {"method": "r²SCAN", "program": "our DFT code", "energy_above_hull_meV_per_atom": 0, "magnetic_order": "none"}, "notes_on_the_results": {"notes": ["The band edges are HSE06's, by our DFT code, 8.5 eV apart. Aligned by the mean electrostatic potential, HSE06's valence-band top lies 1.07 eV below r²SCAN's, and its conduction-band bottom 0.39 eV above r²SCAN's, whose gap is 7.08 eV with the supercell's settings. Unless it is said below, a deep level stays put while those edges move, so its depth changes by that edge's shift.", "The defect's levels aren't settled, since at a charge of −1 a run didn't finish or didn't settle.", "The study goes on without counting those runs of the defect, so none of the numbers below is settled. As the Fermi level rises through the gap, the defect's charge goes from +1 to −1. (+1/−1) lies 7.14 eV above the valence-band top and 1.40 eV below the conduction-band bottom. It takes more than one electron at once (negative U), and there the charge 0 lies 0.49 eV higher. A missing state could only deepen the donor level.", "At a charge of +1, it has 11 F at 2.40 to 3.08 Å, where Ba had 12 F at 2.65 to 3.18 Å (of which 1 F is now 3.47 Å away). At a charge of −1, it has 10 F at 2.23 to 3.07 Å, where Ba had 12 F at 2.65 to 3.18 Å (of which 2 F are now 3.44 to 3.78 Å away), and one F atom has moved 1.2 Å off its site.", "Formation energy, not settled: −0.95 eV with the Fermi level in mid-gap (−5.22 eV at the valence-band top and 0.53 eV at the conduction-band bottom), under the conditions of growth that favour the defect most, with chemical potentials, counted from the elements at 0 K, of −6.42 eV for La and −5.35 eV for Ba, in equilibrium with elemental Ga, solid GaF₃ from the Materials Project and solid LaF₃ from the Materials Project. Where the energy is below zero, the defect would form until it had moved the Fermi level.", "At a charge of −1 the defect can capture a hole from the valence-band top, which frees 6.65 eV. Its luminescence isn't settled, since its levels aren't, so these numbers are only for information. The atoms then move, by 5.5 amu^½ Å in mass-weighted distance, and give 2.28 eV to phonons, so the emission peaks at 4.37 eV. Of that relaxation, 0.41 eV is the correction for the cell's size, mostly for the ions' polarisation beyond it. The motion and its forces are only those within the cell. By the forces that set off that motion, the phonons' mean energy is 38 meV, and so the Huang–Rhys factor is 61. That makes the band 0.69 eV wide at half its height in the cold, and 0.87 eV at 300 K. The two states' parabolas cross 2.1 eV up, which is the classical barrier to capture without light. Any error in HSE06's gap passes into these energies. This capture is at the level (0/−1), 6.65 eV above the valence-band top and 1.89 eV below the conduction-band bottom. That isn't among the levels above, since the state at a charge of 0 misses being stable by 0.49 eV where it comes nearest. In that state, with one unpaired electron and 60% of the atoms' spin on one Ga, it has 10 F at 2.37 to 3.13 Å, where Ba had 12 F at 2.65 to 3.18 Å (of which 2 F are now 3.42 to 3.52 Å away), and one F atom has moved 0.7 Å towards the defect's site.", "At a charge of −1 at least one starting structure didn't settle, or rearranged the whole cell, and is left out. Where La has a partly filled d or f shell, its levels are less sure, since r²SCAN misplaces such a shell. At a charge of −1 the extra electrons spread widely from each of the search's usual starting structures that settled in PBEsol, whose conduction band lies too low. So four distorted starting structures were relaxed again at a k-point where that band lies 0.54 eV higher. The lowest structure that kept those electrons localised was relaxed in r²SCAN at the usual k-point, and kept them there too.", "The remaining notes are on the crystal's structure and ground state.", "Learned potentials relaxed some other structures of this formula and put them higher, and DFT didn't calculate them, so one may still be lower."], "on_the_method": {"known_error": "Twenty donors' levels were 0.15 eV from measured ones on average, but the seven deeper than 0.1 eV were 0.4 off and the worst 1.4; formation energies were 0.5 eV off for Schottky and Frenkel pairs, nearly all in halides, and a like calculation of neutral oxygen vacancies was 0.8 eV off."}}, "run_times": {"this_property": ["Our DFT code, r²SCAN single point (28 atoms, 24 k-points): 24 s on 4 vCPUs (AMD EPYC).", "Our DFT code, HSE06 single point with band energies (28 atoms, 18 k-points, bands at 1 k-point): 2.1 min on 16 vCPUs (AMD EPYC).", "Our DFT code, r²SCAN single point with band energies (28 atoms, 64 k-points, bands at 4 k-points): 36 s on 4 vCPUs (AMD EPYC).", "Our DFT code, r²SCAN DFPT Γ-point phonons, permittivity and Born charges with their ground state (28 atoms, 24 k-points, further k-points of its own for the field's response): 1.9 min on 16 vCPUs (AMD EPYC).", "pydefect, finite-size charge corrections, 8 runs: 1 to 3 s each on 4 vCPUs, summing to 18 s.", "Its runs, timed or not, include those on the perfect crystal, and any on an element, but not those behind its hull of competing phases."]}}